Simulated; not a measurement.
{"formula": "LuAlO3", "space_group": "Pnma", "property": "Seebeck coefficient against doping and temperature", "of": {"carriers": "holes"}, "method": {"name": "Boltzmann equation at a constant relaxation time, on HSE06's bands with spin–orbit coupling", "program": "The DFT code and BoltzTraP2 26.3.1", "known_error": "In our only tests with gaps over 1 eV in r²SCAN, on three oxides and TiCoSb, whose gaps reach 2.2 eV, it fell short of all 14 measured coefficients, typically by a third. Our tests had bands that were fitted to HSE06's levels at fewer k-points."}, "notes": ["Each mass is that of one parabolic band with as many holes and the same conductivity or Seebeck coefficient.", "The values without an axis are for grains of all orientations side by side.", "While one sign of carrier conducts, the coefficient depends on how the relaxation time changes with energy, and not on its length. The second set of values has scattering in proportion to the density of states, which in doped crystals missed measurements by more, nearly always falling short, and sometimes had the wrong sign.", "Doping only moves the Fermi level in the static crystal's bands, which is crude at 10²¹ per cm³. Phonon drag and polarons are left out, and whether the crystal can be so doped or so heated isn't calculated.", "The remaining notes are on the crystal's structure and ground state.", "The gap in r²SCAN is typically 20 to 30% too narrow, by our tests."], "caution": "Some of these results are doubtful; see the notes after them.", "structure": {"cell": {"a": 5.33, "b": 7.307, "c": 5.094}, "sites": [["Lu", "4c", 0.0632, 0.25, 0.484], ["Al", "4a", 0, 0, 0], ["O", "4c", 0.471, 0.25, 0.5971], ["O", "8d", 0.2007, 0.5504, 0.6992]], "relaxed_in": "r²SCAN", "starting_structure": "a calculated one from the Materials Project"}, "values": {"net_doping_per_cm3": [1e+18, 1e+19, 1e+20, 1e+21], "seebeck_coefficient_microvolt_per_K": {"300 K": [600, 404, 224, 102], "600 K": [739, 541, 347, 175], "900 K": [811, 613, 416, 228]}, "seebeck_coefficient_with_scattering_by_density_of_states_microvolt_per_K": {"300 K": [503, 307, 131, 32], "600 K": [632, 434, 241, 79], "900 K": [711, 513, 317, 133]}, "seebeck_coefficient_by_axis_microvolt_per_K": {"a": {"300 K": [627, 430, 248, 112], "600 K": [759, 561, 365, 188], "900 K": [822, 623, 426, 235]}, "b": {"300 K": [575, 379, 201, 94], "600 K": [716, 519, 325, 158], "900 K": [791, 592, 396, 209]}, "c": {"300 K": [628, 431, 245, 100], "600 K": [752, 554, 359, 183], "900 K": [829, 631, 434, 247]}}, "conductivity_over_relaxation_time_1e18_per_ohm_m_s": {"300 K": [0.013, 0.13, 1.2, 9.1], "600 K": [0.0086, 0.085, 0.83, 7.1], "900 K": [0.0058, 0.058, 0.57, 5.1]}, "conductivity_over_relaxation_time_by_axis_1e18_per_ohm_m_s": {"a": {"300 K": [0.011, 0.11, 1.0, 9.6], "600 K": [0.0086, 0.086, 0.85, 7.8], "900 K": [0.0063, 0.063, 0.62, 5.7]}, "b": {"300 K": [0.02, 0.2, 1.7, 11], "600 K": [0.011, 0.11, 1.1, 8.3], "900 K": [0.0068, 0.068, 0.66, 5.7]}, "c": {"300 K": [0.0076, 0.076, 0.76, 6.7], "600 K": [0.006, 0.06, 0.59, 5.2], "900 K": [0.0043, 0.043, 0.43, 3.9]}}, "fermi_level_below_the_valence_band_top_eV": {"300 K": [-0.11, -0.05, 0.02, 0.12], "600 K": [-0.3, -0.19, -0.06, 0.08], "900 K": [-0.54, -0.36, -0.18, 0.01]}, "conductivity_mass_in_electron_masses": {"300 K": [2.2, 2.2, 2.4, 3.1], "600 K": [3.3, 3.3, 3.4, 4.0], "900 K": [4.9, 4.9, 4.9, 5.5]}, "seebeck_mass_in_electron_masses": {"300 K": [2.3, 2.3, 2.5, 3.7], "600 K": [3.3, 3.4, 3.4, 3.8], "900 K": [3.9, 3.9, 3.9, 4.1]}, "highest_power_factor_over_relaxation_time_1e10_W_per_m_K2_s": {"300 K": 9.5, "600 K": 22, "900 K": 27}, "doping_at_that_power_factor_per_cm3": {"300 K": 1e+21, "600 K": 1e+21, "900 K": 1e+21}, "seebeck_coefficient_at_that_power_factor_microvolt_per_K": {"300 K": 102, "600 K": 175, "900 K": 228}, "gap_of_these_bands_eV": 7.72}, "ground_state": {"method": "r²SCAN", "program": "dft", "energy_above_hull_meV_per_atom": 8, "magnetic_order": "none"}, "notes_on_the_results": {"notes": ["HSE06's levels were calculated at every k-point. A rough fit to them, from r²SCAN's bands, served only to choose the first of those k-points.", "The bands have a gap of 7.72 eV, against a gap of 6.72 eV in r²SCAN with spin–orbit coupling.", "Within 0.3 eV of their top, the valence bands have maxima at Γ (one valley), at Γ (one valley, 0.07 eV lower), at Γ (one valley, 0.20 eV lower), at the zone-boundary point k = (0, 0, 0.5) (one valley, 0.21 eV lower) and further off at other points. Here k is in the reciprocal axes of the conventional cell. Valleys with a barrier of under 15 meV between them count as one. Where two bands cross, the interpolation can make the crossing look like a valley.", "The sums count the calculated bands' states within 1.2 eV of the band edges, with BoltzTraP2's limit on the Fermi function's argument (fd._FD_XMAX) set to 60. For the second set, our script finds the mean squared velocity at each energy in bins of 0.005 meV, on up to eight randomly shifted k-meshes.", "BoltzTraP2 interpolated the bands from 91 k-points that symmetry leaves distinct, and misses further points near the edges by about 2 meV. As a check, the sums were repeated with those further points in the interpolation, with other random shifts. That changes the given tables of Seebeck coefficients and conductivities by 2% or less, with a coefficient's size taken as at least 86 μV/K and at most 500.", "The highest power factor is sought among the dopings of 10¹⁷ to 10²¹ per cm³ that give the coefficient the carriers' own sign, and leave the Fermi level within 0.5 eV of the gap. At 300, 600 and 900 K it is still rising at one of those limits.", "The remaining notes are on the crystal's structure and ground state.", "Learned potentials relaxed some other structures of this formula and put them higher, and DFT didn't calculate them, so one may still be lower."]}, "run_times": {"this_property": ["r²SCAN+SOC single point with band energies, 6 runs (20 atoms, 54 k-points): from 11 s (bands at 4 k-points) to 24 s (bands at 21 k-points) on 16 vCPUs (AMD EPYC), summing to 1.9 min.", "Gaussian-process model of a hybrid's correction to the bands, 4 runs: 1 to 3 s each on 4 vCPUs (AMD EPYC), summing to 8 s.", "HSE06+SOC single point with band energies, 9 runs (20 atoms, 24 k-points, light settings): from 2.3 min (bands at 6 k-points) to 8.5 min (bands at 44 k-points) on 16 vCPUs, summing to 39 min.", "BoltzTraP2, band interpolation and Boltzmann transport, 2 runs (20 atoms, 19 bands): 38 s (119 irreducible k-points) and 44 s (91 irreducible k-points) on 4 vCPUs (AMD EPYC).", "BoltzTraP2, band interpolation and search for valleys (20 atoms, 19 bands, 91 irreducible k-points): 3 s on 4 vCPUs (AMD EPYC).", "Together these used 11 vCPU-hours."]}}